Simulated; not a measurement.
{"formula": "C6H18Cl2N18O4Zn", "space_group": "P3", "property": "spin–orbit splittings at the band edges", "method": {"name": "r²SCAN with spin–orbit coupling", "program": "dft", "known_error": "In our tests on 11 semiconductors with no atom heavier than tellurium, r²SCAN's split-off energies were typically 5% under the measured ones (in Carrier and Wei, arXiv:cond-mat/0403409), while its gaps are usually too narrow, and its spin splittings have had only one test against measurement (Sakano et al., arXiv:1205.3005)."}, "notes": ["The bands, and so the gap, were made self-consistent with spin–orbit coupling, with no atom moved.", "The remaining notes are on the crystal's structure and ground state.", "In a crystal of molecules, the gap in r²SCAN+rVV10 was typically 35 to 45% narrower than by G₀W₀ in our tests."], "structure": {"cell": {"a": 9.204, "c": 6.124}, "sites": [["Zn", "1a", 0, 0, 0], ["C", "3d", 0.0643, 0.4025, 0.6109], ["C", "3d", 0.3198, 0.0245, 0.9329], ["O", "1b", "1/3", "2/3", 0.8927], ["O", "3d", 0.1883, 0.6736, 0.2083], ["N", "3d", 0.0401, 0.2121, 0.8372], ["N", "3d", 0.096, 0.2801, 0.6304], ["N", "3d", 0.2311, 0.125, 0.2192], ["N", "3d", 0.352, 0.0861, 0.1378], ["N", "3d", 0.4288, 0.0131, 0.795], ["N", "3d", 0.4745, 0.402, 0.8386], ["H", "3d", 0.0278, 0.6443, 0.836], ["H", "3d", 0.0926, 0.4843, 0.4718], ["H", "3d", 0.204, 0.0823, 0.376], ["H", "3d", 0.2802, 0.2521, 0.22], ["H", "3d", 0.4735, 0.165, 0.183], ["H", "3d", 0.488, 0.3374, 0.7118], ["Cl", "1b", "1/3", "2/3", 0.129], ["Cl", "1c", "2/3", "1/3", 0.4294]], "relaxed_in": "r²SCAN+rVV10", "starting_structure": "a measured one from the Crystallography Open Database"}, "values": {"r²SCAN_gap_without_the_coupling_eV": 4.82, "r²SCAN_gap_with_the_coupling_eV": 4.82, "valence_top_at": "K", "conduction_bottom_at": "Γ", "valence_spin_splitting_meV": 0, "conduction_spin_splitting_meV": 0, "conduction_spin_splitting_coefficient_α_eV_Å": "under 0.05"}, "ground_state": {"method": "r²SCAN+rVV10", "program": "dft", "energy_above_hull_meV_per_atom": 434, "magnetic_order": "none"}, "notes_on_the_results": {"notes": ["Without the coupling, the valence edge at M has three levels within 39 meV. With it, the second pair of levels there lies 16 meV lower than the first, and the third 39 meV lower. The closest fit to one threefold level has a split-off energy of under 1 meV. That doesn't count as a value, since unrelated levels can fit so small an energy by chance.", "Without the coupling, the conduction edge at Γ has three levels within 260 meV. With it, the second pair of levels there lies 259 meV higher than the first, and the third 260 meV higher. The closest fit to one threefold level has a split-off energy of 1.1 meV. That doesn't count as a value, since unrelated levels can fit so small an energy by chance.", "Spins at the valence edge: the band's two branches lie within 1 meV of each other. The edge is a valley away from the k-points at which time reversal makes them meet, so it has no linear coefficient.", "Spins at the conduction edge: the band's two branches lie within 1 meV of each other. Near Γ they have no splitting that is linear in k, or one with a coefficient under 0.05 eV Å.", "The remaining notes are on the crystal's structure and ground state.", "Its volume ends 6% smaller than in the measured structure from which it began. The calculation leaves out thermal and zero-point expansion."]}, "run_times": {"this_property": ["r²SCAN single point (49 atoms, 24 k-points): 28 s on 4 vCPUs (Intel Xeon).", "r²SCAN single point (49 atoms, 96 k-points): 9 s on 16 vCPUs (AMD EPYC).", "r²SCAN single point with band energies, 2 runs (49 atoms, 24 k-points): 11 s (bands at 33 k-points) and 13 s (bands at 30 k-points) on 16 vCPUs (AMD EPYC).", "r²SCAN+SOC single point with band energies (49 atoms, 24 k-points, with a search for the band edges over many further k-points): 48 s on 16 vCPUs (AMD EPYC).", "Together these used 23 vCPU-minutes."]}}